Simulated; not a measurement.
{"formula": "K2CuBr2Cl2", "space_group": "Cmmm", "property": "effective masses", "method": {"name": "r²SCAN+rVV10 without spin–orbit coupling or phonons, as the bare bands' conductivity masses, averaged over each edge's carriers at 300 K", "program": "The DFT code and BoltzTraP2 26.3.1"}, "notes": ["A carrier's mass is the harmonic mean over directions.", "The distance to the next band is the least at one k-point, among the states within 0.1 eV of the edge.", "The moments are held in their order, which a real crystal may have lost at 300 K. Another order, even of nearly the same energy, can halve or double a heavy mass.", "Values are capped at 50 mₑ. A heavier mass is only rough, and the interpolation's noise can make it far too light.", "The remaining notes are on the crystal's structure and ground state.", "A non-collinear magnetic order, of which none was calculated, may be lower.", "Without a U, the gap in r²SCAN+rVV10 of a compound with moments on an open d shell can be several times too narrow.", "r²SCAN+rVV10 can choose the wrong magnetic order, or give one to a crystal that really has none."], "caution": "Some of these results are doubtful; see the notes after them.", "values": {"electron_mass_mₑ": 4.9, "electron_masses_by_direction_mₑ": {"along a": 2.2, "along b": 5.8, "along c": "over 50"}, "electron_density_of_states_mass_mₑ": 8.1, "effective_density_of_conduction_states_at_300_K_per_cm3": 5.8e+20, "distance_to_the_next_conduction_band_of_its_spin_eV": 2.72, "hole_mass_mₑ": 2.5, "hole_masses_by_direction_mₑ": {"along a": 1.2, "along b": 3.0, "along c": "over 50"}, "hole_density_of_states_mass_mₑ": 6.6, "effective_density_of_valence_states_at_300_K_per_cm3": 4.2e+20, "distance_to_the_next_valence_band_of_its_spin_eV": 0.48}, "structure": {"cell": {"a": 9.615, "b": 10.675, "c": 4.098}, "sites": [["K", "4e", 0.25, 0.25, 0], ["Cu", "2c", 0.5, 0, 0.5], ["Br", "4h", 0.2465, 0, 0.5], ["Cl", "4j", 0, 0.2885, 0.5]], "relaxed_in": "r²SCAN+rVV10", "starting_structure": "a calculated one, made by putting other elements into a structure from the Materials Project or the Crystallography Open Database and relaxing it with the learned potential PET-OMat"}, "ground_state": {"method": "r²SCAN+rVV10", "program": "dft", "energy_above_hull_meV_per_atom": 17, "magnetic_order": "antiferromagnetic"}, "notes_on_the_results": {"notes": ["Electrons: 2.25 mₑ along a, 5.77 along b and 1300 along c, with a harmonic mean of 4.85. Their density-of-states mass, with all bands and valleys, is 8.08 mₑ. At the edge's own wavevector, the next band of its spin lies 3.73 eV higher. Among the states within 0.1 eV of the edge, that vertical distance falls to about 2.72 eV.", "Holes: 1.16 mₑ along a, 3.01 along b and 1900 along c, with a harmonic mean of 2.51. Their density-of-states mass, with all bands and valleys, is 6.55 mₑ. At the edge's own wavevector, the next band of its spin lies 0.94 eV lower. Among the states within 0.1 eV of the edge, that vertical distance falls to about 0.48 eV.", "The gap of these bands, 1.01 eV, is well under HSE06's, 2.42, but HSE06 can overstate the gaps of such compounds, so either may be the nearer.", "The magnetic cell is twice as large as the crystal's primitive cell. That folds the bands, so the next band can be the same one, brought from another wavevector."], "on_the_method": {"known_error": "We have no test on magnets or on bands as narrow as its electrons', whose masses depend strongly on the functional, and whose real carriers often hop as small polarons."}}, "run_times": {"this_property": ["r²SCAN+rVV10 single point with band energies, 6 runs (14 atoms, 96 k-points, spin-polarised): from 7 s (bands at 1 k-point) to 77 s (bands at 320 k-points) on 16 vCPUs, summing to 4.0 min.", "BoltzTraP2, band interpolation and Boltzmann transport (14 atoms, 6 bands, 341 irreducible k-points): 3 s on 4 vCPUs (AMD EPYC).", "Together these used 65 vCPU-minutes."]}}